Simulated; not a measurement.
{"formula": "Ca12Cu6In", "space_group": "Im-3", "property": "relaxed structure and formation energy", "method": {"name": "r²SCAN", "program": "dft", "known_error": "On alloys and other crystals with few anions or none in our tests, it missed measured formation enthalpies by 0.05 eV per atom and volumes by 1.5% on average. Its competing phases and elements may have used any of our builds. Put on one zero, their energies agreed within 0.13 meV per atom in nine of ten, but about one magnetic run in fifty ended in another state."}, "notes": ["A learned potential took the relaxation's first steps, and DFT finished it. No distortion of lower symmetry was looked for, except any that an order of spins or orbitals brings, so the crystal may be unstable against one.", "The hull is built from a list of measured and predicted phases of these elements, in the same method. Most of those were relaxed by a learned potential and then loosely by DFT, which in a few left the potential's cell as it was.", "In our tests the cohesive energies of 22 transition metals missed by 0.4 eV per atom on average, and a compound carries its elements' errors in proportion.", "The states at the Fermi level are averaged over about 0.1 eV.", "The formation energy is relative to fcc Ca, fcc Cu and tetragonal In.", "Our list of phases has no other structure of this formula, so none was compared."], "structure": {"cell": {"a": 10.278}, "sites": [["Ca", "24g", 0, 0.183, 0.2989], ["Cu", "12e", 0.1155, 0, 0.5], ["In", "2a", 0, 0, 0]], "relaxed_in": "r²SCAN", "before_relaxation": {"source": "a calculated one from the Alexandria database", "space_group": "Im-3", "cell": {"a": 10.302}, "sites": [["Ca", "24g", 0, 0.1831, 0.2976], ["Cu", "12e", 0.1178, 0, 0.5], ["In", "2a", 0, 0, 0]]}}, "values": {"formation_energy_eV_per_atom": -0.113, "energy_above_hull_meV_per_atom": 43, "cohesive_energy_eV_per_atom": 2.78, "band_gap_eV": 0.0, "states_at_fermi_level_per_eV_per_atom": 0.76, "unenhanced_sommerfeld_coefficient_mJ_per_K2_per_mol_of_atoms": 1.8, "density_g_per_cm3": 2.99, "volume_Å3_per_atom": 28.57, "magnetic_order": "none", "dimensions_of_bonding": 3, "is_polar": false, "nearest_neighbours_Å": {"Cu–Cu": 2.37, "Ca–Cu": 2.93, "Ca–In": 3.6}, "neighbours": {"Ca": "4 Cu (1 at 2.93, 2 at 3.04 and 1 at 3.76 Å), 1 In at 3.60 Å and 9 Ca (1 at 3.76, 4 at 3.79 and 4 at 3.86 Å)", "Cu": "1 Cu at 2.37 Å and 8 Ca (2 at 2.93, 4 at 3.04 and 2 at 3.76 Å)", "In": "12 Ca at 3.60 Å [icosahedron]"}, "lowest_mixture_of_other_formulas": [{"formula": "Ca2Cu", "space_group": "Pnma", "share_of_atoms": 0.526, "formation_energy_eV_per_atom": -0.084, "structure_is_from": "the Materials Project"}, {"formula": "CaCu", "space_group": "P2_1/m", "share_of_atoms": 0.281, "formation_energy_eV_per_atom": -0.108, "structure_is_from": "the Materials Project"}, {"formula": "Ca8In3", "space_group": "P-1", "share_of_atoms": 0.193, "formation_energy_eV_per_atom": -0.423, "structure_is_from": "the Materials Project"}], "energy_above_that_mixture_meV_per_atom": 43}, "notes_on_the_results": {"notes": ["No lower state came from starting with parallel spins."]}, "run_times": {"relaxation_and_ground_state": ["The learned potential PET-MAD, first guess at the structure, which DFT may not use (19 atoms): 14 s on 4 vCPUs (AMD EPYC).", "r²SCAN single point, 4 runs (19 atoms): from 11 s (4×4×4 k-mesh, light settings) to 44 s (3×3×3 k-mesh, spin-polarised) on 4 vCPUs, summing to 2.0 min.", "r²SCAN single point (19 atoms, 6×6×6 k-mesh): 15 s on 16 vCPUs (Intel Xeon).", "r²SCAN relaxation (19 atoms, 5×5×5 k-mesh, 4 steps): 14 s on 16 vCPUs (Intel Xeon).", "r²SCAN single point with band energies (19 atoms, 5×5×5 k-mesh, bands at 35 k-points): 20 s on 16 vCPUs (Intel Xeon).", "Together these used 22 vCPU-minutes."]}}